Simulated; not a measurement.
{"formula": "SrCaS2", "space_group": "P4/nmm", "property": "Bader charges", "method": {"name": "r²SCAN+rVV10, with Bader's analysis of the density", "program": "our DFT code", "known_error": "In our tests on over 100 crystals, our DFT code's and VASP's mean charges of an element differed by 0.01 e in the median, and by about 0.3 e at most, in perchlorates, where our DFT code's match a calculation with all the electrons."}, "notes": ["A Bader charge is not an oxidation state: in a salt it's usually smaller, and in an alloy it also counts how the atoms share the space.", "Our own script averages the atoms' charges, and gives any maximum of the density on a bond between two like atoms of a non-metal or metalloid to those atoms.", "The remaining notes are on the crystal's structure and ground state.", "The gap in r²SCAN+rVV10 is typically 20 to 30% too narrow, by our tests."], "caution": "The crystal's structure or ground state is in some doubt; see the notes after the results.", "structure": {"origin_choice": 2, "cell": {"a": 4.149, "c": 11.676}, "sites": [["Sr", "2c", 0.25, 0.25, 0.1288], ["Ca", "2c", 0.25, 0.25, 0.6211], ["S", "2c", 0.25, 0.25, 0.3813], ["S", "2c", 0.25, 0.25, 0.8683]], "relaxed_in": "r²SCAN+rVV10", "starting_structure": "a calculated one from the Open Quantum Materials Database"}, "values": {"mean_charges_e": {"Sr": 1.51, "Ca": 1.53, "S": -1.52}, "mean_basin_volumes_Å3": {"Sr": 18.1, "Ca": 13.8, "S": 34.3}}, "ground_state": {"method": "r²SCAN+rVV10", "program": "our DFT code", "energy_above_hull_meV_per_atom": 23, "magnetic_order": "none"}, "notes_on_the_results": {"notes": ["The remaining notes are on the crystal's structure and ground state.", "Another structure of this formula, one from Alexandria in space group R-3m, lies 10 meV per atom below the crystal."]}, "run_times": {"this_property": ["Our DFT code, r²SCAN+rVV10 single point with Bader charges (8 atoms, 196 k-points): 11 s on 4 vCPUs (AMD EPYC)."]}}